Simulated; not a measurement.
{"formula": "CrNiPt3", "space_group": "Cmcm", "property": "magnetic ground state among collinear orders", "method": {"name": "r²SCAN", "program": "dft", "known_error": "On metals of V to Ni other than oxides and halides in our tests, it told rightly whether a magnet has a net moment or is an antiferromagnet in 82 of 96, made strong magnets' net moments 14% too large on average, and gave moments to 13 of 22 that have no magnetic order. Its competing phases and elements may have used any of our builds. Put on one zero, their energies agreed within 0.13 meV per atom in nine of ten, but about one magnetic run in fifty ended in another state."}, "notes": ["The moments are spins alone, and a site's is that within a sphere whose radius is about 0.4 of its atom's shortest bond.", "A label such as Pt1 counts that element's sites, in the structure's order.", "The values with spin–orbit coupling rest on a further run, with no atom moved and the spins started along c. All the others leave it out.", "r²SCAN puts the magnetic metals Cr, Fe and Co too low in energy beside many of their compounds, so one that has been made can seem unstable, most of all where that element is among its competing phases.", "Plain r²SCAN's moments in the antiferromagnetic metals that we tested were about right where the measured ones are large, but 1 to 2 μB too high where those are about 2 μB or less. Plain r²SCAN also gives moments, small or large, to many metals that have no magnetic order."], "caution": "Some of these results are doubtful; see the notes after them.", "structure": {"cell": {"a": 3.858, "b": 18.879, "c": 3.844}, "sites": [["Cr", "4c", 0, 0.1521, 0.25], ["Ni", "4c", 0, 0.3486, 0.25], ["Pt", "4c", 0, 0.5553, 0.25], ["Pt", "4c", 0, 0.7501, 0.25], ["Pt", "4c", 0, 0.9429, 0.25]], "relaxed_in": "r²SCAN", "starting_structure": "a calculated one from the Alexandria database"}, "values": {"magnetic_order": "antiferromagnetic", "kind_of_order_is_decided_in_this_method": true, "net_moment_μB_per_formula_unit": 0.0, "site_moments_μB": {"Cr": [2.83, -2.83], "Ni": [0.89, -0.89], "Pt1": [0.08, -0.08], "Pt3": [0.1, -0.1]}, "with_spin_orbit": {"sizes_of_spin_moments_μB": {"Cr": 2.82, "Ni": 0.85}}, "without_it_on_the_same_k_points": {"sizes_of_spin_moments_μB": {"Cr": 2.83, "Ni": 0.89}}, "list_of_orders": [{"order": "the ground state's order (spins opposed in none of the Cr–Ni pairs at 2.73 Å, all at 3.70 Å and none of the Ni–Ni pairs at 5.99 Å)", "energy_meV_per_magnetic_atom": -43}, {"order": "spins opposed in none of the Cr–Ni pairs at 2.73 Å, all at 3.70 Å and all of the Ni–Ni pairs at 5.99 Å", "energy_meV_per_magnetic_atom": -37}, {"order": "spins opposed in half of the Cr–Ni pairs at 2.73 Å, half at 3.70 Å and none of the Ni–Ni pairs at 5.99 Å", "energy_meV_per_magnetic_atom": -33}, {"order": "parallel spins", "energy_meV_per_magnetic_atom": 0}, {"order": "spins opposed in all of the Cr–Ni pairs at 2.73 Å, none at 3.70 Å and all of the Ni–Ni pairs at 5.99 Å (0.7 μB on Ni)", "energy_meV_per_magnetic_atom": 13.0}]}, "ground_state": {"method": "r²SCAN", "program": "dft", "energy_above_hull_meV_per_atom": 26}, "notes_on_the_results": {"notes": ["By their coarse meshes of k-points, the list's energies can be several meV off.", "Spins are parallel out to 2.72 Å, and opposed in all of the Cr–Ni pairs at 3.71 Å and in none of the Cr–Cr pairs at 3.85 Å. The spins form (010) layers 3.7 to 5.7 Å apart, two up and two down.", "This is the lowest state found from 21 collinear starts. The list's distances and energies, per Cr or Ni atom, are from rougher runs with fewer k-points, on the structure relaxed from parallel spins. With the two compared states relaxed and with the full k-points, this state lies 44 meV per Cr or Ni atom below parallel spins. The list leaves out further states, from −24 up."]}}